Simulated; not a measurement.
{"formula": "Li8Nb2O9", "space_group": "P-1", "property": "elastic stiffness", "method": {"name": "r²SCAN, from the stresses under strains of about 1% with the atoms relaxed, at 0 K", "program": "dft", "known_error": "In our tests of r²SCAN on semiconductors and insulators without moments, the bulk modulus was typically 6% from the measured one (167 crystals), and the shear modulus 4%, mostly too high (57)."}, "notes": ["The constants are the independent ones, in Voigt's notation, with x along a and y in the plane of a and b.", "The first three moduli are a polycrystal's, as Hill's means of Reuss's and Voigt's bounds, and they give the sound speeds and the Debye temperature. The hydrostatic bulk modulus is a single crystal's, in the limit of zero pressure. The minimum conductivity is Cahill's estimate of what vibrations alone would carry in the same solid fully disordered, at high temperature, and isn't the crystal's.", "An elastically stable crystal can still have unstable vibrations.", "The remaining notes are on the crystal's structure and ground state.", "In a wide-gap oxide of Ti, V, Nb, Ta, Mo or W, the gap in r²SCAN is typically 0 to 15% below the measured edge of absorption, by our tests."], "structure": {"cell": {"a": 5.845, "b": 8.763, "c": 15.144, "alpha": 87.15, "beta": 79.16, "gamma": 70.65}, "sites": [["Li", "2i", 0.0216, 0.1257, 0.0429], ["Li", "2i", 0.0672, 0.6216, 0.462], ["Li", "2i", 0.0913, 0.8776, 0.7368], ["Li", "2i", 0.0957, 0.4083, 0.1429], ["Li", "2i", 0.1705, 0.6239, 0.2383], ["Li", "2i", 0.1751, 0.8702, 0.5372], ["Li", "2i", 0.2056, 0.3732, 0.9605], ["Li", "2i", 0.2445, 0.909, 0.3459], ["Li", "2i", 0.2856, 0.6274, 0.0498], ["Li", "2i", 0.2897, 0.3758, 0.7625], ["Li", "2i", 0.3297, 0.1289, 0.4456], ["Li", "2i", 0.3684, 0.8394, 0.1599], ["Li", "2i", 0.416, 0.3789, 0.5235], ["Li", "2i", 0.4395, 0.8771, 0.9781], ["Li", "2i", 0.4496, 0.1246, 0.261], ["Li", "2i", 0.4741, 0.6589, 0.6483], ["Nb", "2i", 0.0065, 0.3735, 0.3498], ["Nb", "2i", 0.1413, 0.1245, 0.8565], ["Nb", "2i", 0.2426, 0.1274, 0.6385], ["Nb", "2i", 0.3924, 0.6237, 0.8553], ["O", "2i", 0.0229, 0.3555, 0.8567], ["O", "2i", 0.0367, 0.1369, 0.5546], ["O", "2i", 0.0422, 0.8739, 0.2523], ["O", "2i", 0.1005, 0.6342, 0.9404], ["O", "2i", 0.1034, 0.3764, 0.6574], ["O", "2i", 0.1302, 0.1431, 0.3436], ["O", "2i", 0.1462, 0.8877, 0.0629], ["O", "2i", 0.193, 0.6235, 0.7494], ["O", "2i", 0.2053, 0.3842, 0.4365], ["O", "2i", 0.2638, 0.8731, 0.8429], ["O", "2i", 0.2775, 0.6142, 0.5593], ["O", "2i", 0.3094, 0.3725, 0.2471], ["O", "2i", 0.3401, 0.113, 0.9437], ["O", "2i", 0.359, 0.8961, 0.643], ["O", "2i", 0.4217, 0.364, 0.0563], ["O", "2i", 0.4238, 0.1251, 0.7506], ["O", "2i", 0.4747, 0.8575, 0.441], ["O", "2i", 0.4882, 0.6059, 0.1558]], "relaxed_in": "r²SCAN", "starting_structure": "a calculated one from the Materials Project"}, "values": {"bulk_modulus_GPa": 106, "shear_modulus_GPa": 71.0, "young_modulus_GPa": 174, "poisson_ratio": 0.23, "elastically_stable": true, "elastic_constants_GPa": {"C11": 213, "C12": 58.2, "C13": 38.3, "C22": 213, "C23": 69.2, "C33": 200, "C44": 87.8, "C55": 48.7, "C66": 73.9, "C14": 8.4, "C15": 4.3, "C16": 0.6, "C24": 2.4, "C25": 2.5, "C26": -1.0, "C34": -1.8, "C35": -1.3, "C36": -0.7, "C45": -2.3, "C46": 0.3, "C56": 1.5}, "density_g_per_cm3": 3.56, "hydrostatic_bulk_modulus_GPa": 106, "bulk_modulus_bounds_GPa": [106, 106], "shear_modulus_bounds_GPa": [69.2, 72.8], "universal_anisotropy_index": 0.26, "bulk_over_shear_modulus": 1.49, "young_moduli_along_x_y_z_GPa": [194, 179, 175], "linear_compressibilities_along_x_y_z_per_TPa": [3.36, 2.67, 3.43], "longitudinal_sound_speed_km_per_s": 7.51, "transverse_sound_speed_km_per_s": 4.47, "mean_sound_speed_km_per_s": 4.94, "debye_temperature_K": 696, "minimum_lattice_thermal_conductivity_W_per_m_K": 2.0}, "ground_state": {"method": "r²SCAN", "program": "dft", "energy_above_hull_meV_per_atom": 0, "magnetic_order": "none"}, "run_times": {"this_property": ["r²SCAN relaxation in a fixed cell for the elastic constants, 13 runs (76 atoms, 30 k-points): from 39 s (3 steps) to 74 s (7 steps) on 16 vCPUs (AMD EPYC), summing to 13 min."]}}